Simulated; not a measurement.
{"formula": "Y2Pd5Au", "space_group": "Pbam", "property": "orbital make-up of the electronic states", "method": {"name": "r²SCAN, with Löwdin's projections of the states", "program": "our DFT code", "known_error": "In our tests on 61 crystals, our DFT code and VASP agreed within 0.05 eV on a centre and 1 point on a share nine times in ten, but another choice of orbitals often changes a share by 10 to 60% of itself, and typically moves a centre by 0.1 eV, or by 0.3 for an early metal's d and 0.7 for a metal's p."}, "notes": ["Our DFT code projects the states on free atoms' orbitals, made orthogonal by Löwdin's method, and our own script averages over energy, so counts and shares are approximate.", "A shell's centre is the mean energy of the middle 80% of its filled states, over all its element's atoms, and its marks are the means around their 10% and 90% points. Its count includes its share of the bonds, so a formally empty shell has one too.", "Energies are from the Fermi level, and states are counted down to −12 eV, or −17 for Y 4d. A shell may have gaps between its marks, so its centre is a mean and needn't be a level. Weight in a distant band can pull a mark far out, and the centre too.", "Densities of states are of both spins, and are converged to about 5%, except beside narrow peaks and in dips. Those at the Fermi level are averaged over about 0.1 eV, so beside a steep edge they take in its tail.", "The d shell of Y is wide enough to take in part of the neighbours' states, so its weight in the filled states and at the Fermi level can be too high.", "These states are calculated without spin–orbit coupling, which would split Au 5d."], "caution": "Some of these results are doubtful; see the notes after them.", "structure": {"cell": {"a": 5.792, "b": 11.585, "c": 4.156}, "sites": [["Y", "4g", 0.2341, 0.1296, 0], ["Pd", "2b", 0, 0, 0.5], ["Pd", "4g", 0.2393, 0.3771, 0], ["Pd", "4h", 0.0143, 0.7501, 0.5], ["Au", "2d", 0, 0.5, 0.5]], "relaxed_in": "r²SCAN", "starting_structure": "a calculated one from the Alexandria database"}, "values": {"filled_shells": {"Y 4d": {"electrons_per_atom": 2.0, "centre_eV": -3.05, "lower_mark_eV": -5.3, "upper_mark_eV": -0.7}, "Pd 4d": {"electrons_per_atom": 9.3, "centre_eV": -2.85, "lower_mark_eV": -4.4, "upper_mark_eV": -1.4}, "Au 5d": {"electrons_per_atom": 9.6, "centre_eV": -4.82, "lower_mark_eV": -5.5, "upper_mark_eV": -2.5}}, "states_at_the_fermi_level_per_eV_per_atom": 0.18, "mean_states_per_eV_per_atom_in_ranges_from_the_fermi_level": {"−1.5 to 0 eV": 0.64, "−0.3 to 0 eV": 0.19, "0 to 0.3 eV": 0.16, "0 to 1.5 eV": 0.18}, "shares_at_the_fermi_level_percent": {"Y 4d": 34, "Pd 4d": 13, "Au 5d": 1, "the rest": 52}, "states_at_the_fermi_level_per_eV_per_atom_of_its_element": {"Y 4d": 0.24, "Pd 4d": 0.037, "Au 5d": 0.015}}, "ground_state": {"method": "r²SCAN", "program": "our DFT code", "energy_above_hull_meV_per_atom": 0, "magnetic_order": "none"}, "notes_on_the_results": {"notes": ["Within 1.5 eV of the Fermi level the density of states, per eV and atom and averaged over about 0.1 eV, is highest (1.29) at −1.05 eV. Within 1.5 eV of the Fermi level it is lowest (0.061) at +0.85 eV.", "The rest of the states lies in shells that aren't named, such as most elements' outer s, or in no orbital, as between the atoms. At the Fermi level it is so large that the named shells are a poor description. Most metals' empty p shells aren't projected on, so their neighbours' counts and shares take in part of that weight."]}, "run_times": {"this_property": ["Our DFT code, r²SCAN single point with density of states (16 atoms, 162 k-points, 1,152-point k-mesh for the density of states): 55 s on 16 vCPUs (AMD EPYC)."]}}